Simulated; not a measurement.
{"formula": "HfCo2", "space_group": "Fd-3m", "property": "Bader charges", "method": {"name": "r²SCAN, with Bader's analysis of the density", "program": "our DFT code", "known_error": "In our tests on over 100 crystals, our DFT code's and VASP's mean charges of an element differed by 0.01 e in the median, and by about 0.3 e at most, in perchlorates, where our DFT code's match a calculation with all the electrons."}, "notes": ["A Bader charge is not an oxidation state: in a salt it's usually smaller, and in an alloy it also counts how the atoms share the space.", "Our own script averages the atoms' charges, and gives any maximum of the density on a bond between two like atoms of a non-metal or metalloid to those atoms.", "Electrons between the atoms, as in an electride, count as an atom's unless the density has a maximum there.", "The values leave out spin–orbit coupling.", "The remaining notes are on the crystal's structure and ground state.", "r²SCAN puts the magnetic metals Cr, Fe and Co too low in energy beside many of their compounds, so one that has been made can seem unstable, most of all where that element is among its competing phases.", "r²SCAN can give a metal moments that are too large, or that the real one lacks, and can choose the wrong order."], "caution": "The crystal's structure or ground state is in some doubt; see the notes after the results.", "values": {"mean_charges_e": {"Hf": 1.42, "Co": -0.71}, "mean_basin_volumes_Å3": {"Hf": 13.6, "Co": 13.7}}, "structure": {"origin_choice": 2, "cell": {"a": 6.89}, "sites": [["Hf", "8a", 0.125, 0.125, 0.125], ["Co", "16d", 0.5, 0.5, 0.5]], "relaxed_in": "r²SCAN", "starting_structure": "a measured one from the Crystallography Open Database"}, "ground_state": {"method": "r²SCAN", "program": "our DFT code", "energy_above_hull_meV_per_atom": 22, "magnetic_order": "ferromagnetic"}, "notes_on_the_results": {"notes": ["The remaining notes are on the crystal's structure and ground state.", "Learned potentials relaxed some other structures of this formula and put them higher, and DFT didn't calculate them, so one may still be lower."]}, "run_times": {"this_property": ["Our DFT code, r²SCAN single point with Bader charges (6 atoms, 10×10×10 k-mesh, spin-polarised): 39 s on 4 vCPUs (AMD EPYC)."]}}